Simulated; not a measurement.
{"formula": "C11H9ClN2", "space_group": "P-1", "property": "refractive index and optical absorption", "method": {"name": "r²SCAN+rVV10 by independent particles, moved to HSE06's gap, without excitons, local fields, phonons or spin–orbit coupling", "program": "dft", "known_error": "In our tests on three crystals of molecules or rare-gas atoms the refractive index was 6 to 9% too high, partly because their relaxed cells are denser than the measured ones."}, "notes": ["Local fields, which are strong in a molecule or a molecular ion, would lower the index most along its bonds, and can halve the birefringence.", "The onsets rest on HSE06's gap, which is too narrow in such crystals, and leave out excitons, which lower a real edge and so take back much of that error, or reverse it. In our two tests, that gap lay 0.3 and 0.4 eV above the measured edge of absorption.", "Coordinates of k are in the reciprocal axes of the conventional cell.", "The remaining notes are on the crystal's structure and ground state.", "In a crystal of molecules, the gap in r²SCAN+rVV10 was typically 35 to 45% narrower than by G₀W₀ in our tests."], "structure": {"cell": {"a": 3.775, "b": 10.66, "c": 12.387, "alpha": 64.93, "beta": 88.11, "gamma": 88.5}, "sites": [["C", "2i", -0.0001, 0.4261, 0.2344], ["C", "2i", 0.0039, 0.6644, 0.088], ["C", "2i", 0.0965, 0.5264, 0.1224], ["C", "2i", 0.1919, 0.5312, 0.6895], ["C", "2i", 0.19, 0.2944, 0.834], ["C", "2i", 0.2186, 0.1229, 0.6937], ["C", "2i", 0.2663, 0.0358, 0.6379], ["C", "2i", 0.2898, 0.3944, 0.721], ["C", "2i", 0.339, 0.0792, 0.8106], ["C", "2i", 0.4303, 0.9069, 0.6977], ["C", "2i", 0.4649, 0.1281, 0.1869], ["H", "2i", 0.0722, 0.3182, 0.2626], ["H", "2i", 0.0884, 0.7429, 0.0019], ["H", "2i", 0.0817, 0.2211, 0.6496], ["H", "2i", 0.171, 0.0681, 0.5482], ["H", "2i", 0.2522, 0.4964, 0.0618], ["H", "2i", 0.3465, 0.1062, 0.9644], ["H", "2i", 0.3408, 0.2283, 0.1354], ["H", "2i", 0.4549, 0.3679, 0.6605], ["H", "2i", 0.47, 0.8358, 0.6567], ["N", "2i", 0.2928, 0.1558, 0.8751], ["N", "2i", 0.495, 0.9544, 0.8692], ["Cl", "2i", 0.3293, 0.6556, 0.5504]], "relaxed_in": "r²SCAN+rVV10", "starting_structure": "a measured one from the Crystallography Open Database"}, "values": {"refractive_index_at_long_wavelengths": 1.87, "electronic_permittivity": 3.51, "refractive_index_at_589_nm": 1.95, "refractive_index_at_589_nm_by_polarisation": {"at 16° from a": 1.62, "nearly perpendicular to the ab plane": 1.98, "at 17° from b": 2.2}, "birefringence_at_long_wavelengths": 0.482, "birefringence_at_589_nm": 0.578, "abbe_number": 15, "onset_of_direct_absorption_at_1_per_μm_eV": 3.79, "onset_above_band_gap_eV": 0.13, "onset_of_direct_absorption_at_10_per_μm_eV": 3.87, "direct_absorption_at_589_nm_per_μm": 0, "efficiency_of_an_ideal_solar_cell_0.5_μm_thick_by_direct_absorption_percent": 0.3}, "ground_state": {"method": "r²SCAN+rVV10", "program": "dft", "energy_above_hull_meV_per_atom": 247, "magnetic_order": "none"}, "notes_on_the_results": {"notes": ["Every transition is moved up by 0.71 eV, which makes the least direct gap 3.75 eV, as in HSE06. The band gap in HSE06 is 3.67 eV, and without phonons nothing is absorbed between the two.", "The transition across r²SCAN+rVV10's least direct gap, at the zone-boundary point k = (0, 0, 0.5), is forbidden or nearly so: its Kane energy 2|p|²/m is under 0.01 eV. The first transition at that point whose mean Kane energy is 1 eV or more lies 0.07 eV higher.", "Some polarisation reaches 1 per μm at 3.78 eV, and at 4.02 eV all of them do, a spread of 0.23 eV. The first polarisation lies at 27° from b and the last at 22° from c, 84° apart.", "Up to 11 eV, the mean ε₂, smoothed by 0.1 eV, has peaks of 4.0 at 4.2 eV, 4.5 at 5.8 eV, 4.2 at 6.4 eV and 1.5 at 7.6 eV."]}, "run_times": {"this_property": ["HSE06 single point with band energies (46 atoms, 20 k-points, bands at 5 k-points): 24 s on 16 vCPUs (AMD EPYC).", "r²SCAN+rVV10 single point with independent-particle optics (46 atoms, 48 k-points, 181 bands, k·p interpolation between the k-points): 29 s on 16 vCPUs (AMD EPYC).", "r²SCAN+rVV10 single point with independent-particle optics (46 atoms, 48 k-points, 1 k-point for the optics, 65 empty bands): 27 s on 16 vCPUs (AMD EPYC).", "Together these used 21 vCPU-minutes."]}}